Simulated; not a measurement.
{"formula": "NbV2Rh", "space_group": "Ama2", "property": "plasma frequency and Fermi velocity", "method": {"name": "r²SCAN", "program": "The DFT code and BoltzTraP2 26.3.1", "known_error": "In our tests on 28 metals, its plasma frequencies missed the measured ones by 13% in the median and were mostly too high, most of all in the magnets Fe and FeSn, at 1.7 and 2.6 times the measured."}, "notes": ["BoltzTraP2 interpolated the bands from 727 irreducible k-points. The sums over the Fermi surface are at 300 K, without spin–orbit coupling. The plasma frequency is Drude's, unscreened. All electrons are taken to have one mean free path λ, which isn't calculated. Correlations that make electrons heavier are left out."], "structure": {"cell": {"a": 4.883, "b": 6.938, "c": 6.922}, "sites": [["Nb", "4b", 0.25, 0.1291, 0], ["V", "4a", 0, 0, 0.378], ["V", "4b", 0.25, 0.3781, 0.2474], ["Rh", "4b", 0.25, 0.2456, 0.6241]], "relaxed_in": "r²SCAN", "starting_structure": "a calculated one from the Open Quantum Materials Database"}, "values": {"plasma_frequency_eV": 3.63, "rms_fermi_velocity_1e5_m_per_s": 3.72, "resistivity_times_mean_free_path_1e-16_ohm_m2": 14.5, "lowest_plasma_frequency_eV": 3.54, "highest_plasma_frequency_eV": 3.68, "resistivity_times_mean_free_path_along_best_axis_1e-16_ohm_m2": 14.2, "resistivity_times_mean_free_path_along_worst_axis_1e-16_ohm_m2": 15.0}, "ground_state": {"method": "r²SCAN", "program": "dft", "energy_above_hull_meV_per_atom": 48, "magnetic_order": "none"}, "notes_on_the_results": {"notes": ["The plasma frequency is 3.68 eV along c, 3.67 along b and 3.54 along a, with a root mean square of 3.63. On their own k-mesh, these sums have 0.53 states per eV and atom at the Fermi level.", "The resistivity times λ is 14.2 × 10⁻¹⁶ Ω m² along c, 14.4 along b and 15.0 along a, with a harmonic mean of 14.5."]}, "run_times": {"this_property": ["r²SCAN single point with band energies (8 atoms, 360 k-points, bands at 111 k-points): 31 s on 4 vCPUs (AMD EPYC).", "r²SCAN single point with band energies, 4 runs (8 atoms, 360 k-points): from 15 s (bands at 285 k-points) to 22 s (bands at 320 k-points) on 16 vCPUs (AMD EPYC), summing to 75 s.", "BoltzTraP2, band interpolation and Boltzmann transport, 3 runs (8 atoms): from 3 s (10 bands, 111 irreducible k-points) to 6 s (10 bands, 727 irreducible k-points) on 4 vCPUs (AMD EPYC), summing to 13 s.", "Together these used 23 vCPU-minutes."]}}